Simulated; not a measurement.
{"material": "amorphous Zr₀.₉Mg₀.₁O₁.₉ on GaN", "family": "amorphous insulators on GaN and silicon carbide", "design": {"channel": "GaN", "host": "Zr", "guest": "Mg", "share": 0.1, "nitrogen": 0}, "what": "one periodic stack of amorphous Zr₀.₉Mg₀.₁O₁.₉ and GaN(0001), with two interfaces", "formula": "Ga120Mg4Zr33H18N120O79", "method": "Quenched from the melt with the learned potential PET-MAD, and partly relaxed in r²SCAN with the channel's inner planes held. The barriers use this stack's line-up, HSE06 edges for the channel, and dielectric-dependent PBE0 edges for the vibrating glass. The channel is two mirrored halves, whose backs are capped with hydrogen and face each other across a gap.", "check_against_measurements": {"summary": "Barriers for holes were compared with 18 photoemission values from three groups, mostly of simple oxides on GaN. A change of insulator within one group's values was 0.63 eV off, against 1.03 eV for predicting no change, but among the metal oxides alone it was hardly better than predicting no change. Barriers for electrons failed the same check (1.6 eV off, no better than no change), and oxynitrides, the interface's own dipole and the other properties are unchecked.", "properties": {"barrier for holes": {"bar": "missed, with an error in a change of 0.63 eV, where 0.5 was allowed and predicting no change gives 1.03", "least_change_taken_as_resolved": "0.65 eV"}}, "failed": {"barrier for electrons": "an error in a change of 1.63 eV, against a bar of 0.50 and 1.60 for predicting no change"}}, "known_limit": "Against 12 measured cases on GaN and SiC, ten of this method's conduction edges were within about 0.8 eV, as often high as low. MgO's was about 3 eV too low, and that of an oxide of Al and Ti 1.5 eV too high. So a change in the barrier for electrons between insulators was no better than predicting none.", "caveats": ["By our own rule, a cell is partly crystallised if its cations' strongest Bragg peak is over half a perfect crystal's. Glassy ones have 0.15 to 0.4 of it, and some lie between.", "The hybrid's gaps of these glasses can miss those of real films by about 2 eV either way. Silica's is 9.9 eV against a measured 8.9 (Afanas'ev and Stesmans, 2000), and MgO's barriers on GaN are 2.3 eV for holes and 0.1 for electrons, against a measured 1.2 and 2.8 (Supardan and colleagues, 2019)."], "against_photoemission": "This very pair wasn't compared. In the check's ZrO₂ on GaN, the insulator's conduction edge over the channel's valence edge is 0.32 eV below one group's measured value, and the barrier for holes is 0.75 eV above one group's measured value. This design may miss by another amount.", "quench_ps": 13.8, "partly_crystallised": false, "strongest_bragg_peak_of_the_cations": 0.447, "barriers_ev": {"electrons": 1.287, "holes": 1.079}, "r2scan_gap_at_one_k_point_ev": 2.421, "largest_force_left_ev_angstrom": 0.04, "structure_from_learned_potential": {"lattice_angstrom": [[9.567, 5.524, 0.0], [-9.567, 5.524, 0.0], [0.0, 0.0, 44.323]], "sites_fractional": [["Ga", 0.0007, 0.4983, 0.6317], ["Ga", 0.1652, 0.8333, 0.6334], ["Ga", 0.0003, 0.9982, 0.6341], ["Ga", 0.1676, 0.3322, 0.6325], ["Ga", 0.3308, 0.668, 0.6322], ["Ga", 0.337, 0.1674, 0.6342], ["Ga", 0.5009, 0.4986, 0.6318], ["Ga", 0.6656, 0.8332, 0.6324], ["Ga", 0.5018, 0.0008, 0.6304], ["Ga", 0.6699, 0.3332, 0.6314], ["Ga", 0.832, 0.664, 0.6336], ["Ga", 0.835, 0.1641, 0.6341], ["N", 0.1647, 0.6673, 0.618], ["N", 0.3324, 0.9997, 0.6189], ["N", 0.1687, 0.1651, 0.6195], ["N", 0.3332, 0.5012, 0.6189], ["N", 0.499, 0.832, 0.6178], ["N", 0.5008, 0.3315, 0.6179], ["N", 0.6663, 0.6671, 0.6186], ["N", 0.8345, 0.9986, 0.6189], ["N", 0.6711, 0.1654, 0.6179], ["N", 0.8357, 0.5, 0.6182], ["N", 0.9984, 0.8315, 0.619], ["N", 0.0003, 0.3309, 0.6185], ["Ga", 0.1664, 0.6671, 0.5743], ["Ga", 0.3327, 0.0001, 0.5746], ["Ga", 0.167, 0.166, 0.575], ["Ga", 0.3333, 0.5003, 0.5745], ["Ga", 0.5001, 0.833, 0.574], ["Ga", 0.4997, 0.3326, 0.5742], ["Ga", 0.667, 0.667, 0.5745], ["Ga", 0.8338, 0.0001, 0.5748], ["Ga", 0.6681, 0.1666, 0.5742], ["Ga", 0.8338, 0.5004, 0.5743], ["Ga", 0.9996, 0.8331, 0.5749], ["Ga", 0.9996, 0.3326, 0.5745], ["N", 0.0, 0.5, 0.56], ["N", 0.1667, 0.8333, 0.56], ["N", 0.0, 0.0, 0.56], ["N", 0.1667, 0.3333, 0.56], ["N", 0.3333, 0.6667, 0.56], ["N", 0.3333, 0.1667, 0.56], ["N", 0.5, 0.5, 0.56], ["N", 0.6667, 0.8333, 0.56], ["N", 0.5, 0.0, 0.56], ["N", 0.6667, 0.3333, 0.56], ["N", 0.8333, 0.6667, 0.56], ["N", 0.8333, 0.1667, 0.56], ["Ga", 0.0, 0.5, 0.5158], ["Ga", 0.1667, 0.8333, 0.5158], ["Ga", 0.0, 0.0, 0.5158], ["Ga", 0.1667, 0.3333, 0.5158], ["Ga", 0.3333, 0.6667, 0.5158], ["Ga", 0.3333, 0.1667, 0.5158], ["Ga", 0.5, 0.5, 0.5158], ["Ga", 0.6667, 0.8333, 0.5158], ["Ga", 0.5, 0.0, 0.5158], ["Ga", 0.6667, 0.3333, 0.5158], ["Ga", 0.8333, 0.6667, 0.5158], ["Ga", 0.8333, 0.1667, 0.5158], ["N", 0.1667, 0.6667, 0.5014], ["N", 0.3333, 1.0, 0.5014], ["N", 0.1667, 0.1667, 0.5014], ["N", 0.3333, 0.5, 0.5014], ["N", 0.5, 0.8333, 0.5014], ["N", 0.5, 0.3333, 0.5014], ["N", 0.6667, 0.6667, 0.5014], ["N", 0.8333, 1.0, 0.5014], ["N", 0.6667, 0.1667, 0.5014], ["N", 0.8333, 0.5, 0.5014], ["N", 0.0, 0.8333, 0.5014], ["N", 1.0, 0.3333, 0.5014], ["Ga", 0.1667, 0.6667, 0.4572], ["Ga", 0.3333, 1.0, 0.4572], ["Ga", 0.1667, 0.1667, 0.4572], ["Ga", 0.3333, 0.5, 0.4572], ["Ga", 0.5, 0.8333, 0.4572], ["Ga", 0.5, 0.3333, 0.4572], ["Ga", 0.6667, 0.6667, 0.4572], ["Ga", 0.8333, 1.0, 0.4572], ["Ga", 0.6667, 0.1667, 0.4572], ["Ga", 0.8333, 0.5, 0.4572], ["Ga", 0.0, 0.8333, 0.4572], ["Ga", 1.0, 0.3333, 0.4572], ["N", 0.0, 0.5, 0.4428], ["N", 0.1667, 0.8333, 0.4428], ["N", 0.0, 0.0, 0.4428], ["N", 0.1667, 0.3333, 0.4428], ["N", 0.3333, 0.6667, 0.4428], ["N", 0.3333, 0.1667, 0.4428], ["N", 0.5, 0.5, 0.4428], ["N", 0.6667, 0.8333, 0.4428], ["N", 0.5, 0.0, 0.4428], ["N", 0.6667, 0.3333, 0.4428], ["N", 0.8333, 0.6667, 0.4428], ["N", 0.8333, 0.1667, 0.4428], ["Ga", 0.0, 0.5, 0.3986], ["Ga", 0.1667, 0.8333, 0.3986], ["Ga", 0.0, 0.0, 0.3986], ["Ga", 0.1667, 0.3333, 0.3986], ["Ga", 0.3333, 0.6667, 0.3986], ["Ga", 0.3333, 0.1667, 0.3986], ["Ga", 0.5, 0.5, 0.3986], ["Ga", 0.6667, 0.8333, 0.3986], ["Ga", 0.5, 0.0, 0.3986], ["Ga", 0.6667, 0.3333, 0.3986], ["Ga", 0.8333, 0.6667, 0.3986], ["Ga", 0.8333, 0.1667, 0.3986], ["N", 0.1667, 0.6667, 0.3842], ["N", 0.3333, 1.0, 0.3842], ["N", 0.1667, 0.1667, 0.3842], ["N", 0.3333, 0.5, 0.3842], ["N", 0.5, 0.8333, 0.3842], ["N", 0.5, 0.3333, 0.3842], ["N", 0.6667, 0.6667, 0.3842], ["N", 0.8333, 1.0, 0.3842], ["N", 0.6667, 0.1667, 0.3842], ["N", 0.8333, 0.5, 0.3842], ["N", 0.0, 0.8333, 0.3842], ["N", 1.0, 0.3333, 0.3842], ["H", 0.3333, 1.0, 0.3612], ["H", 0.1667, 0.1667, 0.3612], ["H", 0.3333, 0.5, 0.3612], ["H", 0.5, 0.8333, 0.3612], ["H", 0.6667, 0.6667, 0.3612], ["H", 0.6667, 0.1667, 0.3612], ["H", 0.8333, 0.5, 0.3612], ["H", 0.0, 0.8333, 0.3612], ["H", 1.0, 0.3333, 0.3612], ["Ga", 0.0044, 0.5008, 0.0008], ["Ga", 0.173, 0.8346, 0.9994], ["Ga", 0.0002, 0.9984, 0.9972], ["Ga", 0.1698, 0.3359, 0.9993], ["Ga", 0.3346, 0.6659, 0.0035], ["Ga", 0.3365, 0.1711, 0.0009], ["Ga", 0.5026, 0.5027, 0.9996], ["Ga", 0.6706, 0.8365, 0.0002], ["Ga", 0.5033, 0.001, 0.0008], ["Ga", 0.6715, 0.3327, 0.0018], ["Ga", 0.8404, 0.6686, 0.0003], ["Ga", 0.8413, 0.1698, 0.0006], ["N", 0.1684, 0.6691, 0.0154], ["N", 0.3357, 0.0027, 0.0143], ["N", 0.1658, 0.1659, 0.0132], ["N", 0.3355, 0.4984, 0.0154], ["N", 0.5031, 0.8347, 0.0152], ["N", 0.5047, 0.337, 0.0143], ["N", 0.6715, 0.6681, 0.0136], ["N", 0.8378, 0.0009, 0.0142], ["N", 0.6717, 0.1658, 0.0152], ["N", 0.8378, 0.5015, 0.0152], ["N", 0.0067, 0.8367, 0.0137], ["N", 0.0057, 0.3361, 0.015], ["Ga", 0.1662, 0.6672, 0.0591], ["Ga", 0.3334, 0.0001, 0.0585], ["Ga", 0.1657, 0.1661, 0.0578], ["Ga", 0.3333, 0.4988, 0.059], ["Ga", 0.5011, 0.8341, 0.059], ["Ga", 0.5007, 0.3341, 0.0585], ["Ga", 0.6673, 0.6667, 0.0581], ["Ga", 0.8345, 0.0002, 0.0582], ["Ga", 0.6676, 0.1664, 0.0588], ["Ga", 0.8343, 0.5005, 0.0588], ["Ga", 0.0013, 0.8345, 0.058], ["Ga", 0.001, 0.3337, 0.0587], ["N", 0.0, 0.5, 0.073], ["N", 0.1667, 0.8333, 0.073], ["N", 0.0, 0.0, 0.073], ["N", 0.1667, 0.3333, 0.073], ["N", 0.3333, 0.6667, 0.073], ["N", 0.3333, 0.1667, 0.073], ["N", 0.5, 0.5, 0.073], ["N", 0.6667, 0.8333, 0.073], ["N", 0.5, 0.0, 0.073], ["N", 0.6667, 0.3333, 0.073], ["N", 0.8333, 0.6667, 0.073], ["N", 0.8333, 0.1667, 0.073], ["Ga", 0.0, 0.5, 0.1172], ["Ga", 0.1667, 0.8333, 0.1172], ["Ga", 0.0, 0.0, 0.1172], ["Ga", 0.1667, 0.3333, 0.1172], ["Ga", 0.3333, 0.6667, 0.1172], ["Ga", 0.3333, 0.1667, 0.1172], ["Ga", 0.5, 0.5, 0.1172], ["Ga", 0.6667, 0.8333, 0.1172], ["Ga", 0.5, 0.0, 0.1172], ["Ga", 0.6667, 0.3333, 0.1172], ["Ga", 0.8333, 0.6667, 0.1172], ["Ga", 0.8333, 0.1667, 0.1172], ["N", 0.1667, 0.6667, 0.1316], ["N", 0.3333, 1.0, 0.1316], ["N", 0.1667, 0.1667, 0.1316], ["N", 0.3333, 0.5, 0.1316], ["N", 0.5, 0.8333, 0.1316], ["N", 0.5, 0.3333, 0.1316], ["N", 0.6667, 0.6667, 0.1316], ["N", 0.8333, 1.0, 0.1316], ["N", 0.6667, 0.1667, 0.1316], ["N", 0.8333, 0.5, 0.1316], ["N", 0.0, 0.8333, 0.1316], ["N", 1.0, 0.3333, 0.1316], ["Ga", 0.1667, 0.6667, 0.1758], ["Ga", 0.3333, 1.0, 0.1758], ["Ga", 0.1667, 0.1667, 0.1758], ["Ga", 0.3333, 0.5, 0.1758], ["Ga", 0.5, 0.8333, 0.1758], ["Ga", 0.5, 0.3333, 0.1758], ["Ga", 0.6667, 0.6667, 0.1758], ["Ga", 0.8333, 1.0, 0.1758], ["Ga", 0.6667, 0.1667, 0.1758], ["Ga", 0.8333, 0.5, 0.1758], ["Ga", 0.0, 0.8333, 0.1758], ["Ga", 1.0, 0.3333, 0.1758], ["N", 0.0, 0.5, 0.1902], ["N", 0.1667, 0.8333, 0.1902], ["N", 0.0, 0.0, 0.1902], ["N", 0.1667, 0.3333, 0.1902], ["N", 0.3333, 0.6667, 0.1902], ["N", 0.3333, 0.1667, 0.1902], ["N", 0.5, 0.5, 0.1902], ["N", 0.6667, 0.8333, 0.1902], ["N", 0.5, 0.0, 0.1902], ["N", 0.6667, 0.3333, 0.1902], ["N", 0.8333, 0.6667, 0.1902], ["N", 0.8333, 0.1667, 0.1902], ["Ga", 0.0, 0.5, 0.2344], ["Ga", 0.1667, 0.8333, 0.2344], ["Ga", 0.0, 0.0, 0.2344], ["Ga", 0.1667, 0.3333, 0.2344], ["Ga", 0.3333, 0.6667, 0.2344], ["Ga", 0.3333, 0.1667, 0.2344], ["Ga", 0.5, 0.5, 0.2344], ["Ga", 0.6667, 0.8333, 0.2344], ["Ga", 0.5, 0.0, 0.2344], ["Ga", 0.6667, 0.3333, 0.2344], ["Ga", 0.8333, 0.6667, 0.2344], ["Ga", 0.8333, 0.1667, 0.2344], ["N", 0.1667, 0.6667, 0.2488], ["N", 0.3333, 1.0, 0.2488], ["N", 0.1667, 0.1667, 0.2488], ["N", 0.3333, 0.5, 0.2488], ["N", 0.5, 0.8333, 0.2488], ["N", 0.5, 0.3333, 0.2488], ["N", 0.6667, 0.6667, 0.2488], ["N", 0.8333, 1.0, 0.2488], ["N", 0.6667, 0.1667, 0.2488], ["N", 0.8333, 0.5, 0.2488], ["N", 0.0, 0.8333, 0.2488], ["N", 1.0, 0.3333, 0.2488], ["H", 0.3333, 1.0, 0.2718], ["H", 0.1667, 0.1667, 0.2718], ["H", 0.3333, 0.5, 0.2718], ["H", 0.5, 0.8333, 0.2718], ["H", 0.6667, 0.6667, 0.2718], ["H", 0.6667, 0.1667, 0.2718], ["H", 0.8333, 0.5, 0.2718], ["H", 0.0, 0.8333, 0.2718], ["H", 1.0, 0.3333, 0.2718], ["O", 0.7949, 0.4262, 0.8595], ["O", 0.5431, 0.6563, 0.8449], ["O", 0.5067, 0.0088, 0.6726], ["Zr", 0.6376, 0.362, 0.7628], ["Mg", 0.6934, 0.164, 0.9402], ["Zr", 0.3695, 0.6588, 0.8671], ["O", 0.6634, 0.9508, 0.7275], ["O", 0.4858, 0.63, 0.7892], ["Zr", 0.1394, 0.7733, 0.8271], ["O", 0.1888, 0.3736, 0.7303], ["O", 0.6635, 0.1497, 0.8552], ["O", 0.5668, 0.4433, 0.855], ["Zr", 0.8867, 0.777, 0.7568], ["Zr", 0.305, 0.8469, 0.7606], ["O", 0.1128, 0.9196, 0.8482], ["O", 0.0332, 0.3198, 0.7857], ["O", 0.67, 0.3121, 0.672], ["Zr", 0.0087, 0.4792, 0.7785], ["O", 0.4063, 0.5238, 0.9016], ["O", 0.1708, 0.3332, 0.957], ["O", 0.3699, 0.7495, 0.9086], ["O", 0.1311, 0.4803, 0.9039], ["O", 0.1552, 0.8296, 0.6755], ["O", 0.2849, 0.3658, 0.7848], ["Zr", 0.3345, 0.548, 0.7589], ["O", 0.2419, 0.1657, 0.729], ["O", 0.4795, 0.5109, 0.958], ["Mg", 0.8019, 0.9193, 0.9259], ["Zr", 0.842, 0.9747, 0.704], ["Zr", 0.6626, 0.5761, 0.7051], ["O", 0.4952, 0.4798, 0.6731], ["O", 0.9969, 0.9896, 0.6759], ["O", 0.5282, 0.3502, 0.7223], ["Zr", 0.9923, 0.4852, 0.8694], ["O", 0.7668, 0.911, 0.8437], ["O", 0.8606, 0.1773, 0.9591], ["Zr", 0.3347, 0.3484, 0.9281], ["Zr", 0.8179, 0.1036, 0.8593], ["Zr", 0.0135, 0.3315, 0.701], ["O", 0.8076, 0.4043, 0.7861], ["O", 0.8646, 0.3465, 0.9098], ["O", 0.1917, 0.8352, 0.9561], ["Zr", 0.6905, 0.6478, 0.8774], ["O", 0.7874, 0.8294, 0.7879], ["Mg", 0.1449, 0.9806, 0.7027], ["O", 0.6883, 0.2369, 0.733], ["O", 0.711, 0.0518, 0.8041], ["O", 0.003, 0.7876, 0.7944], ["O", 0.8734, 0.6665, 0.9591], ["O", 0.0094, 0.6457, 0.9089], ["O", 0.0238, 0.0985, 0.8523], ["O", 0.0189, 0.5047, 0.959], ["O", 0.8652, 0.1636, 0.676], ["Zr", 0.337, 0.346, 0.7033], ["O", 0.775, 0.5676, 0.7431], ["O", 0.3259, 0.6588, 0.9622], ["O", 0.545, 0.1586, 0.7844], ["Zr", 0.0174, 0.8351, 0.9299], ["O", 0.2989, 0.9171, 0.8032], ["O", 0.4979, 0.8806, 0.7782], ["O", 0.9985, 0.5634, 0.8224], ["O", 0.9301, 0.1613, 0.7317], ["O", 0.4471, 0.9909, 0.7293], ["Zr", 0.0088, 0.28, 0.9252], ["O", 0.131, 0.8011, 0.7342], ["Zr", 0.449, 0.4625, 0.8216], ["Zr", 0.6087, 0.8212, 0.8098], ["Zr", 0.5332, 0.1832, 0.6992], ["Zr", 0.4951, 0.8549, 0.6988], ["O", 0.8468, 0.0935, 0.9033], ["O", 0.8722, 0.809, 0.9015], ["O", 0.3248, 0.6993, 0.6735], ["O", 0.395, 0.2387, 0.9009], ["Zr", 0.5949, 0.2876, 0.8757], ["Zr", 0.9388, 0.9068, 0.8253], ["O", 0.6291, 0.7738, 0.9002], ["O", 0.562, 0.1509, 0.91], ["O", 0.2137, 0.6456, 0.781], ["O", 0.2004, 0.9728, 0.9067], ["Zr", 0.1814, 0.652, 0.9317], ["O", 0.9792, 0.9659, 0.9554], ["O", 0.8027, 0.6342, 0.6739], ["O", 0.7531, 0.7719, 0.7218], ["O", 0.9763, 0.3057, 0.8507], ["O", 0.6012, 0.457, 0.7966], ["O", 0.0266, 0.4959, 0.6738], ["O", 0.4206, 0.125, 0.8515], ["O", 0.1901, 0.6804, 0.8611], ["Zr", 0.1238, 0.2818, 0.8243], ["O", 0.827, 0.6986, 0.8427], ["O", 0.0564, 0.0895, 0.7966], ["O", 0.4576, 0.5415, 0.7268], ["O", 0.6564, 0.8512, 0.6743], ["O", 0.3268, 0.713, 0.7287], ["Zr", 0.1478, 0.672, 0.7005], ["O", 0.6848, 0.4915, 0.9065], ["Zr", 0.5043, 0.0417, 0.8238], ["Zr", 0.8272, 0.4888, 0.934], ["Zr", 0.2183, 0.1161, 0.8715], ["O", 0.5059, 0.021, 0.9598], ["O", 0.3484, 0.1702, 0.677], ["Zr", 0.3813, 0.0638, 0.932], ["O", 0.0297, 0.4927, 0.7315], ["O", 0.1524, 0.2266, 0.9038], ["O", 0.9927, 0.9662, 0.7361], ["O", 0.2678, 0.4887, 0.8388], ["O", 0.6983, 0.3315, 0.961], ["O", 0.6606, 0.8339, 0.9588], ["O", 0.4707, 0.8464, 0.8401], ["Mg", 0.7862, 0.5181, 0.822], ["Zr", 0.1013, 0.1793, 0.756], ["O", 0.1731, 0.3334, 0.6748], ["Zr", 0.6536, 0.073, 0.7606], ["Zr", 0.4938, 0.687, 0.9347], ["O", 0.2921, 0.2676, 0.8394], ["O", 0.347, 0.1907, 0.9588]]}, "structure_after_r2scan": {"lattice_angstrom": [[9.567, 5.524, 0.0], [-9.567, 5.524, 0.0], [0.0, 0.0, 44.323]], "sites_fractional": [["Ga", 0.0008, 0.4995, 0.6318], ["Ga", 0.1646, 0.8339, 0.6331], ["Ga", 0.9993, 0.9981, 0.6344], ["Ga", 0.1669, 0.3327, 0.6324], ["Ga", 0.3307, 0.6693, 0.6326], ["Ga", 0.3367, 0.1686, 0.6342], ["Ga", 0.5002, 0.4994, 0.6321], ["Ga", 0.665, 0.8346, 0.6326], ["Ga", 0.5014, 0.0018, 0.6306], ["Ga", 0.6696, 0.3342, 0.6316], ["Ga", 0.8315, 0.6648, 0.6337], ["Ga", 0.8348, 0.1651, 0.634], ["N", 0.165, 0.6681, 0.618], ["N", 0.3324, 0.0008, 0.6188], ["N", 0.1678, 0.1653, 0.6195], ["N", 0.3327, 0.5022, 0.619], ["N", 0.4986, 0.8332, 0.6179], ["N", 0.501, 0.3331, 0.618], ["N", 0.6657, 0.6681, 0.6187], ["N", 0.8342, 0.9995, 0.6189], ["N", 0.6708, 0.1666, 0.618], ["N", 0.8356, 0.5009, 0.6182], ["N", 0.9976, 0.8321, 0.6189], ["N", 0.0001, 0.3319, 0.6185], ["Ga", 0.1665, 0.6672, 0.5743], ["Ga", 0.3327, 0.0003, 0.5746], ["Ga", 0.1668, 0.166, 0.5751], ["Ga", 0.3333, 0.5005, 0.5747], ["Ga", 0.5, 0.833, 0.5741], ["Ga", 0.4998, 0.3329, 0.5743], ["Ga", 0.6669, 0.6671, 0.5747], ["Ga", 0.8338, 0.0002, 0.5749], ["Ga", 0.6681, 0.1669, 0.5743], ["Ga", 0.8338, 0.5006, 0.5744], ["Ga", 0.9994, 0.8331, 0.5749], ["Ga", 0.9997, 0.3328, 0.5745], ["N", 0.0, 0.5, 0.56], ["N", 0.1667, 0.8333, 0.56], ["N", 0.0, 0.0, 0.56], ["N", 0.1667, 0.3333, 0.56], ["N", 0.3333, 0.6667, 0.56], ["N", 0.3333, 0.1667, 0.56], ["N", 0.5, 0.5, 0.56], ["N", 0.6667, 0.8333, 0.56], ["N", 0.5, 0.0, 0.56], ["N", 0.6667, 0.3333, 0.56], ["N", 0.8333, 0.6667, 0.56], ["N", 0.8333, 0.1667, 0.56], ["Ga", 0.0, 0.5, 0.5158], ["Ga", 0.1667, 0.8333, 0.5158], ["Ga", 0.0, 0.0, 0.5158], ["Ga", 0.1667, 0.3333, 0.5158], ["Ga", 0.3333, 0.6667, 0.5158], ["Ga", 0.3333, 0.1667, 0.5158], ["Ga", 0.5, 0.5, 0.5158], ["Ga", 0.6667, 0.8333, 0.5158], ["Ga", 0.5, 0.0, 0.5158], ["Ga", 0.6667, 0.3333, 0.5158], ["Ga", 0.8333, 0.6667, 0.5158], ["Ga", 0.8333, 0.1667, 0.5158], ["N", 0.1667, 0.6667, 0.5014], ["N", 0.3333, 1.0, 0.5014], ["N", 0.1667, 0.1667, 0.5014], ["N", 0.3333, 0.5, 0.5014], ["N", 0.5, 0.8333, 0.5014], ["N", 0.5, 0.3333, 0.5014], ["N", 0.6667, 0.6667, 0.5014], ["N", 0.8333, 1.0, 0.5014], ["N", 0.6667, 0.1667, 0.5014], ["N", 0.8333, 0.5, 0.5014], ["N", 0.0, 0.8333, 0.5014], ["N", 1.0, 0.3333, 0.5014], ["Ga", 0.1667, 0.6667, 0.4572], ["Ga", 0.3333, 1.0, 0.4572], ["Ga", 0.1667, 0.1667, 0.4572], ["Ga", 0.3333, 0.5, 0.4572], ["Ga", 0.5, 0.8333, 0.4572], ["Ga", 0.5, 0.3333, 0.4572], ["Ga", 0.6667, 0.6667, 0.4572], ["Ga", 0.8333, 1.0, 0.4572], ["Ga", 0.6667, 0.1667, 0.4572], ["Ga", 0.8333, 0.5, 0.4572], ["Ga", 0.0, 0.8333, 0.4572], ["Ga", 1.0, 0.3333, 0.4572], ["N", 0.0, 0.5, 0.4428], ["N", 0.1667, 0.8333, 0.4428], ["N", 0.0, 0.0, 0.4428], ["N", 0.1667, 0.3333, 0.4428], ["N", 0.3333, 0.6667, 0.4428], ["N", 0.3333, 0.1667, 0.4428], ["N", 0.5, 0.5, 0.4428], ["N", 0.6667, 0.8333, 0.4428], ["N", 0.5, 0.0, 0.4428], ["N", 0.6667, 0.3333, 0.4428], ["N", 0.8333, 0.6667, 0.4428], ["N", 0.8333, 0.1667, 0.4428], ["Ga", 0.0, 0.5, 0.3986], ["Ga", 0.1667, 0.8333, 0.3986], ["Ga", 0.0, 0.0, 0.3986], ["Ga", 0.1667, 0.3333, 0.3986], ["Ga", 0.3333, 0.6667, 0.3986], ["Ga", 0.3333, 0.1667, 0.3986], ["Ga", 0.5, 0.5, 0.3986], ["Ga", 0.6667, 0.8333, 0.3986], ["Ga", 0.5, 0.0, 0.3986], ["Ga", 0.6667, 0.3333, 0.3986], ["Ga", 0.8333, 0.6667, 0.3986], ["Ga", 0.8333, 0.1667, 0.3986], ["N", 0.1667, 0.6667, 0.3842], ["N", 0.3333, 1.0, 0.3842], ["N", 0.1667, 0.1667, 0.3842], ["N", 0.3333, 0.5, 0.3842], ["N", 0.5, 0.8333, 0.3842], ["N", 0.5, 0.3333, 0.3842], ["N", 0.6667, 0.6667, 0.3842], ["N", 0.8333, 1.0, 0.3842], ["N", 0.6667, 0.1667, 0.3842], ["N", 0.8333, 0.5, 0.3842], ["N", 0.0, 0.8333, 0.3842], ["N", 1.0, 0.3333, 0.3842], ["H", 0.3333, 1.0, 0.3612], ["H", 0.1667, 0.1667, 0.3612], ["H", 0.3333, 0.5, 0.3612], ["H", 0.5, 0.8333, 0.3612], ["H", 0.6667, 0.6667, 0.3612], ["H", 0.6667, 0.1667, 0.3612], ["H", 0.8333, 0.5, 0.3612], ["H", 0.0, 0.8333, 0.3612], ["H", 1.0, 0.3333, 0.3612], ["Ga", 0.0007, 0.4992, 0.0006], ["Ga", 0.1695, 0.8337, 0.9992], ["Ga", 0.9965, 0.997, 0.9972], ["Ga", 0.1661, 0.3345, 0.9992], ["Ga", 0.3309, 0.6645, 0.0035], ["Ga", 0.3331, 0.1698, 0.0007], ["Ga", 0.4988, 0.5014, 0.9994], ["Ga", 0.6671, 0.835, 0.0002], ["Ga", 0.4997, 0.9997, 0.0004], ["Ga", 0.668, 0.3314, 0.0016], ["Ga", 0.8369, 0.6672, 0.0003], ["Ga", 0.8376, 0.1684, 0.0004], ["N", 0.165, 0.668, 0.0153], ["N", 0.3326, 0.0018, 0.0142], ["N", 0.1628, 0.1649, 0.0132], ["N", 0.3321, 0.4972, 0.0154], ["N", 0.4997, 0.8334, 0.0151], ["N", 0.5014, 0.3358, 0.0142], ["N", 0.6683, 0.6667, 0.0136], ["N", 0.8346, 0.9997, 0.0141], ["N", 0.6686, 0.1646, 0.0151], ["N", 0.8347, 0.5002, 0.0151], ["N", 0.0034, 0.8354, 0.0137], ["N", 0.0025, 0.3347, 0.0149], ["Ga", 0.1658, 0.6671, 0.0589], ["Ga", 0.333, 0.9999, 0.0584], ["Ga", 0.1652, 0.166, 0.0577], ["Ga", 0.3329, 0.4987, 0.0589], ["Ga", 0.5006, 0.8341, 0.0588], ["Ga", 0.5003, 0.3341, 0.0584], ["Ga", 0.6669, 0.6665, 0.0581], ["Ga", 0.8341, 0.0001, 0.0581], ["Ga", 0.6672, 0.1661, 0.0587], ["Ga", 0.8339, 0.5004, 0.0587], ["Ga", 0.0009, 0.8343, 0.0579], ["Ga", 0.0006, 0.3336, 0.0586], ["N", 0.0, 0.5, 0.073], ["N", 0.1667, 0.8333, 0.073], ["N", 0.0, 0.0, 0.073], ["N", 0.1667, 0.3333, 0.073], ["N", 0.3333, 0.6667, 0.073], ["N", 0.3333, 0.1667, 0.073], ["N", 0.5, 0.5, 0.073], ["N", 0.6667, 0.8333, 0.073], ["N", 0.5, 0.0, 0.073], ["N", 0.6667, 0.3333, 0.073], ["N", 0.8333, 0.6667, 0.073], ["N", 0.8333, 0.1667, 0.073], ["Ga", 0.0, 0.5, 0.1172], ["Ga", 0.1667, 0.8333, 0.1172], ["Ga", 0.0, 0.0, 0.1172], ["Ga", 0.1667, 0.3333, 0.1172], ["Ga", 0.3333, 0.6667, 0.1172], ["Ga", 0.3333, 0.1667, 0.1172], ["Ga", 0.5, 0.5, 0.1172], ["Ga", 0.6667, 0.8333, 0.1172], ["Ga", 0.5, 0.0, 0.1172], ["Ga", 0.6667, 0.3333, 0.1172], ["Ga", 0.8333, 0.6667, 0.1172], ["Ga", 0.8333, 0.1667, 0.1172], ["N", 0.1667, 0.6667, 0.1316], ["N", 0.3333, 1.0, 0.1316], ["N", 0.1667, 0.1667, 0.1316], ["N", 0.3333, 0.5, 0.1316], ["N", 0.5, 0.8333, 0.1316], ["N", 0.5, 0.3333, 0.1316], ["N", 0.6667, 0.6667, 0.1316], ["N", 0.8333, 1.0, 0.1316], ["N", 0.6667, 0.1667, 0.1316], ["N", 0.8333, 0.5, 0.1316], ["N", 0.0, 0.8333, 0.1316], ["N", 1.0, 0.3333, 0.1316], ["Ga", 0.1667, 0.6667, 0.1758], ["Ga", 0.3333, 1.0, 0.1758], ["Ga", 0.1667, 0.1667, 0.1758], ["Ga", 0.3333, 0.5, 0.1758], ["Ga", 0.5, 0.8333, 0.1758], ["Ga", 0.5, 0.3333, 0.1758], ["Ga", 0.6667, 0.6667, 0.1758], ["Ga", 0.8333, 1.0, 0.1758], ["Ga", 0.6667, 0.1667, 0.1758], ["Ga", 0.8333, 0.5, 0.1758], ["Ga", 0.0, 0.8333, 0.1758], ["Ga", 1.0, 0.3333, 0.1758], ["N", 0.0, 0.5, 0.1902], ["N", 0.1667, 0.8333, 0.1902], ["N", 0.0, 0.0, 0.1902], ["N", 0.1667, 0.3333, 0.1902], ["N", 0.3333, 0.6667, 0.1902], ["N", 0.3333, 0.1667, 0.1902], ["N", 0.5, 0.5, 0.1902], ["N", 0.6667, 0.8333, 0.1902], ["N", 0.5, 0.0, 0.1902], ["N", 0.6667, 0.3333, 0.1902], ["N", 0.8333, 0.6667, 0.1902], ["N", 0.8333, 0.1667, 0.1902], ["Ga", 0.0, 0.5, 0.2344], ["Ga", 0.1667, 0.8333, 0.2344], ["Ga", 0.0, 0.0, 0.2344], ["Ga", 0.1667, 0.3333, 0.2344], ["Ga", 0.3333, 0.6667, 0.2344], ["Ga", 0.3333, 0.1667, 0.2344], ["Ga", 0.5, 0.5, 0.2344], ["Ga", 0.6667, 0.8333, 0.2344], ["Ga", 0.5, 0.0, 0.2344], ["Ga", 0.6667, 0.3333, 0.2344], ["Ga", 0.8333, 0.6667, 0.2344], ["Ga", 0.8333, 0.1667, 0.2344], ["N", 0.1667, 0.6667, 0.2488], ["N", 0.3333, 1.0, 0.2488], ["N", 0.1667, 0.1667, 0.2488], ["N", 0.3333, 0.5, 0.2488], ["N", 0.5, 0.8333, 0.2488], ["N", 0.5, 0.3333, 0.2488], ["N", 0.6667, 0.6667, 0.2488], ["N", 0.8333, 1.0, 0.2488], ["N", 0.6667, 0.1667, 0.2488], ["N", 0.8333, 0.5, 0.2488], ["N", 0.0, 0.8333, 0.2488], ["N", 1.0, 0.3333, 0.2488], ["H", 0.3333, 1.0, 0.2718], ["H", 0.1667, 0.1667, 0.2718], ["H", 0.3333, 0.5, 0.2718], ["H", 0.5, 0.8333, 0.2718], ["H", 0.6667, 0.6667, 0.2718], ["H", 0.6667, 0.1667, 0.2718], ["H", 0.8333, 0.5, 0.2718], ["H", 0.0, 0.8333, 0.2718], ["H", 1.0, 0.3333, 0.2718], ["O", 0.7826, 0.4264, 0.8602], ["O", 0.5288, 0.6554, 0.8453], ["O", 0.5058, 0.0112, 0.6726], ["Zr", 0.6266, 0.3611, 0.7633], ["Mg", 0.6861, 0.1632, 0.9394], ["Zr", 0.355, 0.6566, 0.8673], ["O", 0.6605, 0.9537, 0.7281], ["O", 0.4687, 0.6293, 0.7897], ["Zr", 0.1323, 0.7702, 0.8253], ["O", 0.1843, 0.3723, 0.7297], ["O", 0.6516, 0.1504, 0.855], ["O", 0.5531, 0.4417, 0.8551], ["Zr", 0.8693, 0.7753, 0.7579], ["Zr", 0.2992, 0.8541, 0.7608], ["O", 0.1033, 0.9173, 0.8471], ["O", 0.0292, 0.329, 0.7855], ["O", 0.6678, 0.3168, 0.6723], ["Zr", 0.9973, 0.4835, 0.7784], ["O", 0.3963, 0.5224, 0.902], ["O", 0.163, 0.3315, 0.957], ["O", 0.359, 0.7473, 0.9088], ["O", 0.1229, 0.4806, 0.9034], ["O", 0.1512, 0.8285, 0.6749], ["O", 0.2739, 0.3623, 0.7845], ["Zr", 0.3256, 0.5455, 0.758], ["O", 0.2328, 0.1614, 0.7288], ["O", 0.4714, 0.5082, 0.958], ["Mg", 0.7916, 0.9176, 0.9256], ["Zr", 0.8373, 0.976, 0.7043], ["Zr", 0.6589, 0.5745, 0.7048], ["O", 0.4908, 0.484, 0.6734], ["O", 0.9905, 0.9868, 0.6761], ["O", 0.5205, 0.3483, 0.7222], ["Zr", 0.9811, 0.4853, 0.8692], ["O", 0.7544, 0.9102, 0.8441], ["O", 0.8533, 0.1764, 0.959], ["Zr", 0.3258, 0.3453, 0.9281], ["Zr", 0.805, 0.1027, 0.8594], ["Zr", 0.0107, 0.3327, 0.7009], ["O", 0.7961, 0.4027, 0.7865], ["O", 0.8559, 0.346, 0.9098], ["O", 0.1842, 0.8345, 0.9559], ["Zr", 0.6768, 0.6454, 0.8776], ["O", 0.7714, 0.8271, 0.7886], ["Mg", 0.1309, 0.9697, 0.7042], ["O", 0.6837, 0.2392, 0.7333], ["O", 0.6999, 0.0523, 0.8049], ["O", 0.989, 0.7842, 0.7943], ["O", 0.8652, 0.664, 0.959], ["O", 0.9995, 0.6435, 0.9091], ["O", 0.0121, 0.0959, 0.8525], ["O", 0.0104, 0.5016, 0.9589], ["O", 0.8633, 0.1657, 0.6758], ["Zr", 0.3316, 0.3425, 0.7033], ["O", 0.766, 0.5668, 0.7437], ["O", 0.3168, 0.6564, 0.9623], ["O", 0.5357, 0.1589, 0.784], ["Zr", 0.0081, 0.8334, 0.9295], ["O", 0.2899, 0.9278, 0.8022], ["O", 0.4888, 0.8835, 0.7787], ["O", 0.9832, 0.5612, 0.8229], ["O", 0.9275, 0.164, 0.7314], ["O", 0.4454, 0.9933, 0.7289], ["Zr", 0.0014, 0.2799, 0.925], ["O", 0.1303, 0.8075, 0.7329], ["Zr", 0.4351, 0.4607, 0.8219], ["Zr", 0.5947, 0.8198, 0.8106], ["Zr", 0.531, 0.1843, 0.6992], ["Zr", 0.493, 0.8577, 0.6994], ["O", 0.8357, 0.0929, 0.9033], ["O", 0.8622, 0.8067, 0.9015], ["O", 0.3244, 0.7026, 0.6738], ["O", 0.3836, 0.2346, 0.9008], ["Zr", 0.582, 0.286, 0.8757], ["Zr", 0.9268, 0.9048, 0.826], ["O", 0.6188, 0.7731, 0.9005], ["O", 0.552, 0.1482, 0.9096], ["O", 0.1947, 0.6599, 0.7831], ["O", 0.1899, 0.9706, 0.9063], ["Zr", 0.1714, 0.6497, 0.9319], ["O", 0.972, 0.9635, 0.9556], ["O", 0.801, 0.636, 0.674], ["O", 0.7439, 0.7699, 0.721], ["O", 0.9634, 0.3043, 0.8507], ["O", 0.5875, 0.4554, 0.7967], ["O", 0.0258, 0.4982, 0.6737], ["O", 0.4081, 0.1249, 0.8512], ["O", 0.1779, 0.6797, 0.8607], ["Zr", 0.1108, 0.2803, 0.8243], ["O", 0.8108, 0.6968, 0.8428], ["O", 0.039, 0.0885, 0.7965], ["O", 0.4513, 0.5378, 0.7278], ["O", 0.6534, 0.8555, 0.6742], ["O", 0.3227, 0.7145, 0.7298], ["Zr", 0.1463, 0.6742, 0.7005], ["O", 0.6718, 0.4899, 0.907], ["Zr", 0.493, 0.0416, 0.8236], ["Zr", 0.8164, 0.4872, 0.9338], ["Zr", 0.2079, 0.1126, 0.8707], ["O", 0.4987, 0.0198, 0.9595], ["O", 0.3499, 0.1759, 0.6766], ["Zr", 0.372, 0.06, 0.9318], ["O", 0.0301, 0.4964, 0.7315], ["O", 0.1428, 0.2263, 0.9038], ["O", 0.9817, 0.9642, 0.7369], ["O", 0.2545, 0.4864, 0.8388], ["O", 0.6902, 0.3301, 0.9608], ["O", 0.6519, 0.8299, 0.9589], ["O", 0.4542, 0.8449, 0.84], ["Mg", 0.7736, 0.5172, 0.8226], ["Zr", 0.0954, 0.1797, 0.7563], ["O", 0.1699, 0.3325, 0.6745], ["Zr", 0.6476, 0.0753, 0.7611], ["Zr", 0.484, 0.6845, 0.9349], ["O", 0.2788, 0.2661, 0.8391], ["O", 0.3384, 0.187, 0.9586]]}, "definitions": "The barrier for holes is the channel's valence edge less the insulator's, and that for electrons is the insulator's conduction edge less the channel's. By our own rule, the glass's valence edge passes over one filled level for every 20 anions, which in oxides usually puts it 0.2 to 0.7 eV under the highest, and with nitrogen can put it further. Its conduction edge passes over up to as many empty levels that are spread over fewer than ten atoms.", "run_times": ["r²SCAN and HSE06 on the channel's crystal (4 atoms): 11 s on 16 vCPUs (Intel Xeon).", "melt, quench and vibrations of the glass with PET-MAD, 6 runs (104 atoms): 2,527 to 2,628 s each on 4 vCPUs (AMD EPYC).", "r²SCAN relaxation of the glass in the DFT code, 6 runs (104 atoms): 164 to 568 s each on 16 vCPUs (AMD EPYC).", "levels of the glass in the DFT code, once with HSE06 and twice with dielectric-dependent PBE0, 6 runs (104 atoms): 197 to 679 s each on 16 vCPUs (AMD EPYC, Intel Xeon).", "melt and quench of the insulator on the channel with PET-MAD, 10 runs (284 atoms): 580 to 3,036 s each on 16 vCPUs (AMD EPYC, Intel Xeon).", "r²SCAN relaxation of the stack in the DFT code, 10 runs (374 atoms): 377 to 968 s each on 16 vCPUs (Intel Xeon)."]}